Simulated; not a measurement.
{"title": "On LaCl₃(10-10), one La atom takes 2 HCOO in exchange for the surface's halide", "sort": "ligand exchange", "process": "A model of a step in thermal atomic layer etching. Materials and reagents are varied systematically, so this pair needn't be a known or workable etch.", "surface": "LaCl₃(10-10). The reacting atom is one of the top La atoms, chosen for its low coordination. It starts with 8 Cl as neighbours, of which no Cl is terminal.", "notation": "Each energy is that of its equation's right side less the left, so it's negative where energy is released. What isn't in square brackets is a gas.", "series": [{"series": "On chlorides, heavier halides and chlorinated surfaces, a metal atom takes 2 HCOO in exchange for the surface's halide", "what_changes": "the surface", "here": "LaCl₃(10-10)"}, {"series": "On LaCl₃(10-10), one La atom takes 2 of an anionic ligand in exchange for the surface's halide", "what_changes": "the ligand", "here": "HCOO"}, {"series": "On LaCl₃(10-10), one La atom takes one HCOO after another", "what_changes": "their number", "here": 2}], "method": {"slab": "The slab was cut from the crystal, at r²SCAN+rVV10's lattice, as a stoichiometric and nonpolar one whose ending the learned potential PET-MAD chose. Both its sides were relaxed in r²SCAN+rVV10 before its lowest atoms were held. For this record DFT relaxed all but the 24 held atoms of the slab's 96 (La₂₄Cl₇₂), in a periodic cell of 14.92 by 15.09 Å at 60° (1.96 nm²) that is 32.5 Å high.", "dft": "Plane-wave PAW DFT in our DFT code, with a cutoff of 570 eV (around which the plane waves fade out), the Γ point alone, Gaussian smearing of 0.02 eV and a dipole correction. Each gas is one molecule in a box, at the same cutoff. Structures were converged on r²SCAN+rVV10's own forces, to 0.03 eV/Å unless a doubt says otherwise, by our optimiser, in which a learned potential only chooses the next point. Each energy is then a single point with a search for lower electronic states, magnetic ones included. The values in HSE06-D3(BJ), rev-vdW-DF2, RPBE and ωB97M-V are such single points on r²SCAN+rVV10's structures, and not those methods' own minima or saddles. RPBE has no dispersion term, so can put a state that dispersion binds, as it does a large adsorbed molecule, far too high.", "search": "Each changed surface was searched with the potential PET-MAD-S 1.6, learned from r²SCAN without spin, with D3(BJ) added, in 144 to 480 relaxations from random starts, short hot dynamics, ligands placed anew and hops of anions. Only forms in which every ligand is whole and bonded to the reacting atom, and no other metal atom has moved by over 1.6 Å, were counted. Those counts include a deeper search, from new starts and with more moves of anions, for the surface with 2 HCOO on its La atom and 2 Cl fewer and the surface without its La atom and 3 Cl. The vacancy was also searched without the limit on moves, which gained 0.1 eV at most. Molecules' shapes and spins were searched with the learned potential OrbMol-v2. DFT relaxed the lowest one or few of each, and its own lowest is given. A lower form may exist.", "crystal": "The bulk crystal is LaCl₃ in the space group P6_3/m, relaxed in r²SCAN+rVV10, with a 4×4×5 mesh of k-points."}, "known_errors": ["This sort missed our check against the temperatures at which chlorosilanes and TiCl₄ begin to etch fluoride powders, which tests only an order. Over 17 cases, the energy of an atom's whole removal from one flat face in r²SCAN+rVV10 put 28 of 38 like pairs (74%) in the measured order, where the mark was 75% and chance gives 50%. Those cases rest on seven slabs, and no other ligand or sort of surface was tested.", "A search with twice the effort and another seed led DFT to a form of one of the changed surfaces over 0.1 eV lower in 11 of 46 repeated cases (by up to 1.33 eV). Those repeats were made without any deeper search. On halides, slabs with 1.5 to 2.1 times the atoms changed 12 cases' energies by 0.076 eV on average (2.1% of their mean size), and by at most 0.22. VASP, on the same structures and where it found the same total moments, changed 26 cases' energies by 0.035 eV on average (1.3% of their mean size), and by at most 0.18. A finer k-mesh changed 24 cases' energies by 0.007 eV on average (0.2% of their mean size), and by at most 0.08.", "With two or more ligands on the atom, one search alone can miss a far lower form. ", "Molecules and crystals passed our check of the changes between like cases, against measured or tabulated enthalpies, which include the vibrations that these energies lack. r²SCAN+rVV10's mean errors, with their shares of the enthalpies' mean size, were 0.17 eV (5%) for 19 sublimations of halides, 0.10 eV (9%) for 13 gaseous dimers and adducts, 0.31 eV (33%) for 9 gas reactions that each exchange two to four F for Cl (half of it from InF₃ alone) and 0.33 eV (35%) for 4 reactions that form gaseous acetylacetonates. In the first two groups its values mostly lie above the enthalpies. On r²SCAN+rVV10's structures the four shares were 4, 8, 50 and 52% in HSE06-D3(BJ); 11, 10, 39 and 46% in rev-vdW-DF2; 43, 42, 41 and 53% in RPBE; 4, 5, 35 and 24% in ωB97M-V.", "Energies are electronic ones, extrapolated to no smearing, with no zero-point, thermal or entropy terms and no spin–orbit coupling. They hold for this slab and coverage, and the slab's size wasn't varied for this case.", "These are differences between minima. No barrier was calculated, nor any decomposition of the ligands, and each gas is the one written molecule, though some would condense or form larger ones."], "values": [{"quantity": "energy to take up the last ligand from its acid", "definition": "[the surface with 1 HCOO on its La atom and 1 Cl fewer] + HCOOH → [the surface with 2 HCOO on its La atom and 2 Cl fewer] + HCl", "eV": {"r²SCAN+rVV10": -0.08, "HSE06-D3(BJ)": 0.04, "rev-vdW-DF2": -0.06, "RPBE": 0.15, "ωB97M-V": -0.11}, "agreement": "The 4 methods with dispersion disagree on the sign, and span 0.15 eV. RPBE, without dispersion, has the opposite sign to r²SCAN+rVV10."}, {"quantity": "energy for the atom to leave with its ligands", "definition": "[the surface with 2 HCOO on its La atom and 2 Cl fewer] → [the surface without its La atom and 3 Cl] + LaCl(HCOO)₂", "eV": {"r²SCAN+rVV10": 5.0, "HSE06-D3(BJ)": 5.08, "rev-vdW-DF2": 4.51, "RPBE": 2.1, "ωB97M-V": 5.45}, "agreement": "The 4 methods with dispersion agree on the sign, and span 0.94 eV, or 19% of r²SCAN+rVV10's value. RPBE, without dispersion, has the same sign as r²SCAN+rVV10."}, {"quantity": "energy for the atom to leave as its plain halide", "definition": "[the starting surface] → [the surface without its La atom and 3 Cl] + LaCl₃", "eV": {"r²SCAN+rVV10": 4.93, "HSE06-D3(BJ)": 5.1, "rev-vdW-DF2": 4.51, "RPBE": 2.21, "ωB97M-V": 5.44}, "agreement": "The 4 methods with dispersion agree on the sign, and span 0.93 eV, or 19% of r²SCAN+rVV10's value. RPBE, without dispersion, has the same sign as r²SCAN+rVV10."}, {"quantity": "energy of the whole removal from this site", "definition": "[the starting surface] + 2 HCOOH → [the surface without its La atom and 3 Cl] + LaCl(HCOO)₂ + 2 HCl", "eV": {"r²SCAN+rVV10": 4.58, "HSE06-D3(BJ)": 4.84, "rev-vdW-DF2": 4.14, "RPBE": 2.08, "ωB97M-V": 5.01}, "agreement": "The 4 methods with dispersion agree on the sign, and span 0.87 eV, or 19% of r²SCAN+rVV10's value. RPBE, without dispersion, has the same sign as r²SCAN+rVV10."}, {"quantity": "energy of the whole removal from the bulk crystal", "definition": "[one La atom's share of the bulk crystal] + 2 HCOOH → LaCl(HCOO)₂ + 2 HCl", "eV": {"r²SCAN+rVV10": 3.14, "HSE06-D3(BJ)": 3.39, "rev-vdW-DF2": 2.82, "RPBE": 1.37, "ωB97M-V": 3.37}, "agreement": "The 4 methods with dispersion agree on the sign, and span 0.57 eV, or 18% of r²SCAN+rVV10's value. RPBE, without dispersion, has the same sign as r²SCAN+rVV10."}], "states": {"about": "All of these are r²SCAN+rVV10's, unless a key names another method. An atom's number is its place in the cell, and a bonded neighbour is any atom within about 1.3 times the sum of the covalent radii. A slab's gap and edges are those of the whole thin slab at its k-points, surface states and underside included, so they aren't the material's own. Where a molecule has no bound empty level, its LUMO is a state of its box. The dipole is the whole cell's, and is positive where its positive end is on top. Numbers differ from state to state. Positions are those of the reacting atom, its ligands and their bonded neighbours, or of the atoms around a vacancy, with the vacuum along +z.", "each": [{"state": "the starting surface", "formula": "La₂₄Cl₇₂", "bonded_neighbours_Å": {"La22": "8 Cl at 2.87 to 3.00"}, "bonds_that_tie_it_to_the_surface_Å": {"La22": [2.87, 2.87, 2.89, 2.93, 2.95, 2.95, 3.0, 3.0]}, "bader_charges_e": {"La22": 2.14}, "gap_eV": {"r²SCAN+rVV10": 4.34, "HSE06-D3(BJ)": 5.71}, "band_edges_from_the_vacuum_eV": {"r²SCAN+rVV10": {"highest_filled": -8.01, "lowest_empty": -3.68}, "HSE06-D3(BJ)": {"highest_filled": -8.57, "lowest_empty": -2.87}}, "dipole_e_Å": -0.01, "positions_Å": "La22 11.19 1.09 16.20; Cl56 10.42 -1.09 14.37; Cl57 13.23 -1.09 16.48; Cl65 12.98 1.09 13.88; Cl75 10.42 3.28 14.37; Cl76 13.23 3.28 16.48; Cl77 8.31 1.09 15.90; Cl85 10.32 -1.09 17.85; Cl89 10.31 3.28 17.85"}, {"state": "the surface with 1 HCOO on its La atom and 1 Cl fewer", "formula": "La₂₄CHO₂Cl₇₁", "other_starts_relaxed_by_dft_lie_higher_by_eV": [0.33, 0.33, 0.33], "bonded_neighbours_Å": {"La22": "O96 2.34, Cl88 2.90, Cl77 2.91, Cl75 2.93, Cl76 2.94, Cl65 2.94, Cl56 2.97, Cl57 3.03"}, "bonds_that_tie_it_to_the_surface_Å": {"La22": [2.9, 2.91, 2.93, 2.94, 2.94, 2.97, 3.03]}, "ligands'_bonds_to_metal_atoms_Å": ["HCOO: O96–La22 2.34, O98–La14 2.34"], "rise_from_its_starting_place_Å": 0.03, "bader_charges_e": {"La22": 2.18, "O96": -1.28, "O98": -1.28, "sum over the ligands": -0.72}, "gap_eV": {"r²SCAN+rVV10": 4.35, "HSE06-D3(BJ)": 5.71}, "dipole_e_Å": 0.24}, {"state": "the surface with 2 HCOO on its La atom and 2 Cl fewer", "formula": "La₂₄C₂H₂O₄Cl₇₀", "other_starts_relaxed_by_dft_lie_higher_by_eV": [0.0, 0.13, 0.13], "bonded_neighbours_Å": {"La22": "O101 2.38, O95 2.46, Cl77 2.90, Cl65 2.92, Cl56 2.92, Cl57 2.93, Cl75 2.94, Cl76 3.01"}, "bonds_that_tie_it_to_the_surface_Å": {"La22": [2.9, 2.92, 2.92, 2.93, 2.94, 3.01]}, "ligands'_bonds_to_metal_atoms_Å": ["HCOO: O95–La14 2.77, O95–La22 2.46, C96–La14 2.98, O97–La14 2.46", "HCOO: O99–La20 2.34, O101–La22 2.38"], "rise_from_its_starting_place_Å": -0.07, "bader_charges_e": {"La22": 2.2, "O95": -1.3, "O97": -1.24, "O99": -1.28, "O101": -1.28, "sum over the ligands": -1.48}, "gap_eV": {"r²SCAN+rVV10": 4.35, "HSE06-D3(BJ)": 5.72}, "band_edges_from_the_vacuum_eV": {"r²SCAN+rVV10": {"highest_filled": -7.63, "lowest_empty": -3.29}, "HSE06-D3(BJ)": {"highest_filled": -8.19, "lowest_empty": -2.47}}, "dipole_e_Å": 0.41, "positions_Å": "La14 11.18 -3.35 16.27; La20 11.20 5.60 16.22; La22 11.19 0.97 16.13; Cl56 10.41 -1.18 14.32; Cl57 13.22 -1.11 16.50; Cl65 12.97 1.08 13.82; Cl75 10.37 3.30 14.53; Cl76 13.11 3.27 16.49; Cl77 8.30 1.07 15.93; O95 10.39 -0.96 17.43; C96 10.64 -1.51 18.55; O97 11.09 -2.67 18.63; H98 10.45 -0.93 19.47; O99 10.57 4.29 18.06; C100 10.56 3.20 18.69; O101 10.65 2.06 18.17; H102 10.44 3.26 19.78"}, {"state": "HCOOH", "formula": "CH₂O₂", "bonded_neighbours_Å": {"H1": "O2 0.97"}, "bader_charges_e": {"H1": 0.59, "O4": -1.21}}, {"state": "HCl", "formula": "HCl", "bonded_neighbours_Å": {"H1": "Cl2 1.28"}, "bader_charges_e": {"H1": 0.29, "Cl2": -0.29}}, {"state": "the surface without its La atom and 3 Cl", "formula": "La₂₃Cl₆₉", "other_starts_relaxed_by_dft_lie_higher_by_eV": [0.01, 0.19, 0.56], "bonded_neighbours_Å": {"Cl55": "La13 2.77, La14 2.88", "Cl73": "La21 2.77, La20 2.88", "Cl63": "La17 2.80, La16 2.80", "Cl85": "La20 2.76, La16 2.98", "Cl81": "La14 2.76, La17 2.98", "La14": "Cl81 2.76, Cl54 2.85, Cl55 2.88, Cl59 2.89, Cl82 2.90, Cl56 2.90, Cl76 2.94", "La20": "Cl85 2.76, Cl61 2.85, Cl73 2.88, Cl84 2.89, Cl68 2.89, Cl70 2.90, Cl69 2.93", "La16": "9 Cl at 2.80 to 3.09"}, "gap_eV": {"r²SCAN+rVV10": 4.16, "HSE06-D3(BJ)": 5.48}, "dipole_e_Å": 0.16, "positions_Å": "La14 18.58 9.74 15.98; La16 22.20 16.32 14.21; La20 18.58 18.67 15.98; Cl55 17.50 12.23 15.02; Cl63 20.38 14.20 14.05; Cl73 17.50 16.18 15.02; Cl81 20.50 11.62 16.61; Cl85 20.50 16.79 16.61"}, {"state": "LaCl(HCOO)₂", "formula": "LaC₂H₂O₄Cl", "bonded_neighbours_Å": {"La1": "O3 2.43, O9 2.43, O7 2.43, O5 2.43, Cl2 2.60, C8 2.77, C4 2.77"}, "bader_charges_e": {"La1": 2.2, "Cl2": -0.71, "O3": -1.25, "O5": -1.25, "O7": -1.25, "O9": -1.25}, "homo_lumo_gap_eV": {"r²SCAN+rVV10": 5.15, "HSE06-D3(BJ)": 6.49}, "positions_Å": "La1 8.98 9.82 8.18; Cl2 11.50 10.26 8.63; O3 8.17 7.60 8.77; C4 8.14 7.25 7.56; O5 8.46 8.03 6.62; H6 7.82 6.22 7.31; O7 7.73 11.67 7.23; C8 7.19 11.93 8.34; O9 7.42 11.25 9.38; H10 6.48 12.77 8.41"}, {"state": "LaCl₃", "formula": "LaCl₃", "bonded_neighbours_Å": {"La1": "Cl3 2.58, Cl4 2.58, Cl2 2.58"}, "bader_charges_e": {"La1": 2.07, "Cl4": -0.69}}]}, "run_times": ["r²SCAN+rVV10 relaxation in our DFT code, with the learned potential PET-MAD choosing the steps, 17 runs (92 to 102 atoms): 38 to 164 s each on 16 vCPUs (AMD EPYC, Intel Xeon).", "r²SCAN+rVV10 single point in our DFT code, with a search for lower electronic states, 17 runs (92 to 102 atoms): 76 to 479 s each on 16 vCPUs (AMD EPYC, AMD EPYC 9755, Intel Xeon).", "search for low forms with the learned potential PET-MAD and D3(BJ), 7 runs (92 to 102 atoms): 737 to 2,483 s each on 16 vCPUs (AMD EPYC, Intel Xeon).", "search for low forms with the learned potential PET-MAD and D3(BJ) (96 atoms): 1,406 s on 32 vCPUs (AMD EPYC).", "rev-vdW-DF2 single point in our DFT code, with a search for lower electronic states, 5 runs (92 to 102 atoms): 58 to 189 s each on 16 vCPUs (AMD EPYC, Intel Xeon).", "RPBE single point in our DFT code, with a search for lower electronic states, 5 runs (92 to 102 atoms): 40 to 89 s each on 16 vCPUs (AMD EPYC, Intel Xeon).", "HSE06-D3(BJ) single point in our DFT code, with a search for lower electronic states, 3 runs (92 to 96 atoms): 18 to 22 s each on one H200.", "ωB97M-V single point in our DFT code, with a search for lower electronic states, 3 runs (96 to 102 atoms): 46 to 64 s each on one H100.", "HSE06-D3(BJ) single point in our DFT code, with a search for lower electronic states, 2 runs (99 to 102 atoms): 21 to 22 s each on one H100.", "search for a molecule's low forms with the learned potential OrbMol-v2, 4 runs (2 to 10 atoms): 9 to 17 s each on 8 vCPUs (AMD EPYC, Intel Xeon).", "r²SCAN+rVV10 relaxation of a molecule in our DFT code, with the learned potential OrbMol-v2 choosing the steps, 4 runs (2 to 10 atoms): 13 to 41 s each on 16 vCPUs (AMD EPYC).", "r²SCAN+rVV10 single point of a molecule in our DFT code, with a search for lower electronic states, 4 runs (2 to 10 atoms): 37 to 105 s each on 8 vCPUs (AMD EPYC, Intel Xeon).", "rev-vdW-DF2 single point of a molecule in our DFT code, with a search for lower electronic states, 4 runs (2 to 10 atoms): 21 to 109 s each on 8 vCPUs (AMD EPYC, AMD EPYC 9755).", "RPBE single point of a molecule in our DFT code, with a search for lower electronic states, 4 runs (2 to 10 atoms): 9 to 35 s each on 8 vCPUs (AMD EPYC, Intel Xeon).", "HSE06-D3(BJ) single point of a molecule in our DFT code, with a search for lower electronic states, 3 runs (2 to 5 atoms): 17 to 31 s each on 8 vCPUs (AMD EPYC).", "ωB97M-V single point of a molecule in our DFT code, with a search for lower electronic states, 3 runs (2 to 5 atoms): 60 to 78 s each on 8 vCPUs (AMD EPYC).", "ωB97M-V single point in our DFT code, with a search for lower electronic states, 2 runs (92 atoms): 45 to 48 s each on one H200.", "HSE06-D3(BJ) single point of a molecule in our DFT code, with a search for lower electronic states (10 atoms): 11 s on one H100.", "ωB97M-V single point of a molecule in our DFT code, with a search for lower electronic states (10 atoms): 22 s on one H100.", "r²SCAN+rVV10 single point of the bulk crystal in our DFT code, with a search for lower electronic states (8 atoms): 7 s on 16 vCPUs (AMD EPYC).", "rev-vdW-DF2 single point of the bulk crystal in our DFT code, with a search for lower electronic states (8 atoms): 5 s on 16 vCPUs (AMD EPYC).", "RPBE single point of the bulk crystal in our DFT code, with a search for lower electronic states (8 atoms): 5 s on 16 vCPUs (AMD EPYC).", "HSE06-D3(BJ) single point of the bulk crystal in our DFT code, with a search for lower electronic states (8 atoms): 97 s on 16 vCPUs (AMD EPYC).", "ωB97M-V single point of the bulk crystal in our DFT code, with a search for lower electronic states (8 atoms): 18 s on one H200."]}